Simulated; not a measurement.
{"formula": "YCu2Ga", "space_group": "P6_3/mmc", "property": "electric field gradients and quadrupole couplings", "method": {"name": "r²SCAN", "program": "dft", "known_error": "In our tests on 74 crystals, 83 quadrupole couplings of various elements lay typically 10% from the measured ones, and within 25% four times in five, though small ones can be far off."}, "notes": ["The gradients are for atoms at rest. Vzz is the tensor's principal value of largest size. A coupling is the size of eQVzz/h, for the isotope's tabulated quadrupole moment Q (Stone, IAEA, INDC(NDS)-0833, 2021)."], "caution": "Some of these results are doubtful; see the notes after them.", "values": {"sites": {"Y": {"Vzz_1e21_V_per_m2": -1.03, "asymmetry": 0.0}, "Cu": {"Vzz_1e21_V_per_m2": 1.47, "asymmetry": 0.0, "Vzz_axis": "along c (towards a neighbouring Y)", "isotope": "63Cu", "quadrupole_coupling_size_MHz": 7.8, "highest_NQR_line_MHz": 3.9}, "Ga": {"Vzz_1e21_V_per_m2": 8.57, "asymmetry": 0.0, "isotope": "69Ga", "quadrupole_coupling_size_MHz": 35.4, "highest_NQR_line_MHz": 17.7}}}, "structure": {"cell": {"a": 4.245, "c": 8.729}, "sites": [["Y", "2c", "1/3", "2/3", 0.25], ["Cu", "4f", "1/3", "2/3", 0.5748], ["Ga", "2a", 0, 0, 0]], "relaxed_in": "r²SCAN", "starting_structure": "a calculated one from the Alexandria database"}, "ground_state": {"method": "r²SCAN", "program": "dft", "energy_above_hull_meV_per_atom": 56, "magnetic_order": "none"}, "notes_on_the_results": {"notes": ["At Cu, a coarser mesh of k-points changes the gradient by 7%.", "By Löwdin's projections, Cu's d orbitals hold 9.70 electrons, and dxy + dx²−y² − (dxz + dyz)/2 − dz² is −0.01, with z along the axis of Vzz. These counts move charge from anions to cations, so they compare only between sites with like neighbours, and to about 0.03 electron. A positive imbalance makes Vzz more positive, but uneven p orbitals, which aren't counted, often outweigh it.", "At Y and Ga, a coarser mesh of k-points may change the gradient by up to a quarter, or by 0.04 × 10²¹ V/m² where it is small."]}, "run_times": {"this_property": ["r²SCAN single point with electric field gradients (8 atoms, 3,610 k-points): 15 s on 16 vCPUs (AMD EPYC).", "r²SCAN single point with electric field gradients (8 atoms, 1,800 k-points): 25 s on 4 vCPUs (AMD EPYC).", "r²SCAN single point (8 atoms, 864 k-points): 23 s on 4 vCPUs (AMD EPYC).", "Together these used 7.2 vCPU-minutes."]}}